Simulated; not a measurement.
{"formula": "C13H15ClO7", "space_group": "P1", "property": "Bader charges", "method": {"name": "r²SCAN+rVV10, with Bader's analysis of the density", "program": "our DFT code", "known_error": "In our tests on over 100 crystals, our DFT code's and VASP's mean charges of an element differed by 0.01 e in the median, and by about 0.3 e at most, in perchlorates, where our DFT code's match a calculation with all the electrons."}, "notes": ["Sites are numbered by element in the order of the structure's list, and are given only where an element's atoms differ by 0.05 e or more.", "A Bader charge is not an oxidation state: in a salt it's usually smaller, and in an alloy it also counts how the atoms share the space.", "Our own script averages the atoms' charges, and gives any maximum of the density on a bond between two like atoms of a non-metal or metalloid to those atoms.", "The remaining notes are on the crystal's structure and ground state.", "In a crystal of molecules, the gap in r²SCAN+rVV10 was typically 35 to 45% narrower than by G₀W₀ in our tests."], "structure": {"cell": {"a": 4.926, "b": 5.506, "c": 12.62, "alpha": 98.57, "beta": 94, "gamma": 106.58}, "sites": [["C", "1a", 0, 0, 0], ["C", "1a", -0.0003, 0.2145, 0.451], ["C", "1a", 0.135, 1.0006, 0.2877], ["C", "1a", 0.5844, 0.7239, 0.5903], ["C", "1a", 0.7021, 0.4561, 0.3232], ["C", "1a", 0.7127, 0.4982, 0.4363], ["C", "1a", 0.84, 0.2351, 0.1598], ["C", "1a", 0.8415, 0.2904, 0.2742], ["C", "1a", 0.8589, 0.3777, 0.5001], ["C", "1a", 0.8821, 0.7113, 0.9592], ["C", "1a", 0.9005, 0.6452, 0.8396], ["C", "1a", 0.9814, 0.0769, 0.1164], ["C", "1a", 0.9917, 0.1693, 0.3381], ["H", "1a", -0.0093, 0.6069, 1.0053], ["H", "1a", 0.1215, 0.7295, 0.8253], ["H", "1a", 0.1121, 0.2504, 0.7667], ["H", "1a", 0.2247, 0.0561, 0.9854], ["H", "1a", 0.2279, -0.0066, 0.4603], ["H", "1a", 0.2172, 0.1596, 0.6595], ["H", "1a", 0.4663, 0.6803, 0.2999], ["H", "1a", 0.4658, 0.8621, 0.6058], ["H", "1a", 0.4853, 0.5527, 0.6241], ["H", "1a", 0.6138, 0.3087, 0.7839], ["H", "1a", 0.7221, 0.3192, 0.108], ["H", "1a", 0.7674, 0.7357, 0.7959], ["H", "1a", 0.8052, 0.8111, 0.6269], ["H", "1a", 0.8642, 0.409, 0.5871], ["H", "1a", 0.8905, 0.1033, 0.9531], ["O", "1a", 0.1296, 0.9619, 0.1792], ["O", "1a", 0.1467, 0.1015, 0.5125], ["O", "1a", 0.2687, 0.885, 0.3378], ["O", "1a", 0.2606, 0.1836, 0.7375], ["O", "1a", 0.5671, 0.5725, 0.2598], ["O", "1a", 0.5722, 0.662, 0.4764], ["O", "1a", 0.8235, 0.3773, 0.8008], ["Cl", "1a", 0.5121, 0.5955, 0.983]], "relaxed_in": "r²SCAN+rVV10", "starting_structure": "a measured one from the Crystallography Open Database"}, "values": {"mean_charges_e": {"C": 0.38, "H": 0.25, "O": -1.21, "Cl": -0.32}, "charges_of_unlike_sites_e": {"C1": 0.04, "C2": 0.57, "C3": 1.49, "C4": 0.46, "C5": 0.63, "C6": 0.56, "C7": 0.07, "C8": 0.04, "C9": 0.0, "C10": 0.12, "C11": 0.55, "C12": 0.42, "C13": 0.04, "H1": 0.08, "H2": 0.05, "H3": 0.63, "H4": 0.06, "H5": 0.65, "H6": 0.62, "H7": 0.66, "H8": 0.05, "H9": 0.05, "H10": 0.64, "H11": 0.1, "H12": 0.02, "H13": 0.05, "H14": 0.08, "H15": 0.06, "O1": -1.17, "O2": -1.23, "O3": -1.24, "O4": -1.26, "O5": -1.21, "O6": -1.16, "O7": -1.22}, "mean_basin_volumes_Å3": {"C": 8.3, "H": 4.8, "O": 15.6, "Cl": 29.0}}, "ground_state": {"method": "r²SCAN+rVV10", "program": "our DFT code", "energy_above_hull_meV_per_atom": 212, "magnetic_order": "none"}, "notes_on_the_results": {"notes": ["The remaining notes are on the crystal's structure and ground state.", "Its volume ends 5% smaller than in the measured structure from which it began. The calculation leaves out thermal and zero-point expansion."]}, "run_times": {"this_property": ["Our DFT code, r²SCAN+rVV10 single point with Bader charges (36 atoms, 140 k-points): 29 s on 16 vCPUs (AMD EPYC)."]}}